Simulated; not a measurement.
{"formula": "InVO4", "space_group": "P2/c", "property": "point defect", "of": {"defect": "V on In's site"}, "method": {"name": "HSE06 supercell at one k-point, with the atoms held where r²SCAN left them after a search in PBEsol, and corrected for its size", "program": "VASP 6.6.1, with our DFT code for the band gap and the permittivities, and pydefect 0.10.1 for the correction", "known_error": "This sort of defect wasn't checked systematically, but donors' levels deeper than 0.1 eV were 0.3 eV from measured ones on average, and anion vacancies' 0.5 eV."}, "notes": ["Charges from +2 to 0 were calculated, in a supercell of 96 atoms whose images lie 11.0 Å apart. There, at one mean-value k-point, away from Γ, VASP relaxed 14 defect structures with PBEsol, and then, with r²SCAN, the best at each charge that the defect held. A relaxation stops, often at its first step in the second functional, once it is predicted to gain under 4 meV more in the first or 8 meV in the second, and that gain is counted. One that runs out of steps may have up to 50 meV left. The size correction (after Kumagai and Oba) uses a static permittivity of 19 to 47 by axis.", "Only the nearest neighbours are listed, so longer bonds may be left out.", "In such a compound of V, HSE06's gap may be too wide as well as too narrow, and the levels' depths err with it.", "The remaining notes are on the crystal's structure and ground state.", "A real form can lie above another if it is made at high pressure or temperature. DFT can also misrank two forms, as r²SCAN puts rutile above anatase, and hcp Co above bcc.", "The gap in r²SCAN is typically 20 to 30% too narrow, by our tests."], "caution": "Some of these results are doubtful; see the notes after them.", "structure": {"cell": {"a": 4.737, "b": 5.632, "c": 4.942, "beta": 92.15}, "sites": [["In", "2e", 0, 0.2005, 0.25], ["V", "2f", 0.5, 0.6809, 0.25], ["O", "4g", 0.2515, 0.1235, 0.611], ["O", "4g", 0.2897, 0.4032, 0.0441]], "relaxed_in": "r²SCAN", "starting_structure": "a calculated one from the Materials Project"}, "values": {"host_band_gap_eV": 3.04, "stable_charges": [2, 1, 0], "further_charges_may_be_stable": true, "transition_levels": [{"charges": "+2/+1", "above_valence_band_eV": 1.76, "below_conduction_band_eV": 1.28}, {"charges": "+1/0", "above_valence_band_eV": 2.37, "below_conduction_band_eV": 0.67}]}, "ground_state": {"method": "r²SCAN", "program": "our DFT code", "energy_above_hull_meV_per_atom": 57, "magnetic_order": "none"}, "notes_on_the_results": {"notes": ["VASP then ran HSE06 on three of the defect's structures and on the perfect cell, with the atoms held. Those are the states that were stable in r²SCAN or might become so, with any other spin that lay lowest in PBEsol but that neither of the two could hold, and the hybrid hasn't tested any other charge. The valence-band top is the perfect cell's highest level, moved by r²SCAN's step from its k-point to the true top, and the gap of 3.0 eV is HSE06's by our DFT code.", "As the Fermi level rises through the gap, the defect's charge goes from +2 to +1, then 0. (+2/+1) lies 1.76 eV above the valence-band top and 1.28 eV below the conduction-band bottom. (+1/0) lies 2.37 eV above the valence-band top and 0.67 eV below the conduction-band bottom. No negative state was found to be stable in the gap.", "Counting from the valence-band top, the study from r²SCAN's energies, in the same gap, has (+2/+1) at 2.11 eV; (+1/0) at 2.45 eV.", "At a charge of +2, it has 6 O at 1.71 to 2.20 Å, where In had 6 O at 2.08 to 2.30 Å. At a charge of +1, with one unpaired electron and 79% of the atoms' spin on one V, it has 6 O at 1.74 to 2.20 Å, where In had 6 O at 2.08 to 2.30 Å. At a charge of 0, with two unpaired electrons and 78% of the atoms' spin on two V, it has 6 O at 1.79 to 2.18 Å, where In had 6 O at 2.08 to 2.30 Å.", "At a charge of 0, HSE06 leaves a force of 2.2 eV/Å, net of any in the perfect cell, on an atom, so that state might gain up to some tenths of an eV by relaxing.", "Where V has a partly filled d or f shell, its levels are less sure, since its structures and spins come from semilocal functionals, and a hybrid too can misplace such a shell. No run was made at a negative charge, since the search stops where PBEsol shows no level of the defect's own for more electrons, so such a state isn't ruled out.", "The remaining notes are on the crystal's structure and ground state.", "The crystal lies 57 meV per atom above another structure of this formula, a measured one (COD 2106117) in space group Cmcm."]}, "run_times": {"this_property": ["Our DFT code, r²SCAN single point (12 atoms, 72 k-points): 10 s on 4 vCPUs (AMD EPYC).", "Our DFT code, HSE06 single point with band energies (12 atoms, 72 k-points, bands at 2 k-points): 41 s on 16 vCPUs (AMD EPYC).", "Our DFT code, r²SCAN single point with band energies (12 atoms, 160 k-points, bands at 4 k-points): 9 s on 4 vCPUs (AMD EPYC).", "Our DFT code, r²SCAN DFPT Γ-point phonons, permittivity and Born charges with their ground state (12 atoms, 108 k-points, further k-points of its own for the field's response): 29 s on 16 vCPUs (AMD EPYC).", "pydefect, finite-size charge corrections, 11 runs: 2 to 3 s each on 4 vCPUs, summing to 25 s.", "Its runs, timed or not, include those on the perfect crystal, and the semilocal search for the defect's structures."]}}